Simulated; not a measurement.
{"material": "P4/mmm CuAu(101) on Cmc2₁ Ge₂ON₂(100)", "family": "metals on semiconductors and insulators", "design": {"substrate": "Ge2ON2", "film": "CuAu", "fit": 1}, "method": "One abrupt interface between two stoichiometric slabs in vacuum, at 0 K, with the film strained to the substrate. Indices are on the axes of each space group's standard setting. Each crystal was relaxed beforehand in r²SCAN+rVV10 in VASP. The learned potential PET-MAD ranked its faces and endings, and with D3 chose the arrangement, and but for magnetic metals and some other magnets set the film's thinning and inner displacements and each slab's far face, which DFT holds as they are. r²SCAN+rVV10 in our DFT code (PAW, 480 eV, dipole correction) relaxed up to 6 Å on each side of the interface, and the same atoms of each slab alone, for up to three pairs of endings. The values are those of the pair with the highest work of separation less the cost of its two cuts, which is the potential's less what the bare slabs gain in DFT. Band edges are those of the unstrained bulk crystals in HSE06, plus any spin–orbit shift from r²SCAN in VASP, lined up by the atoms' potentials in each slab's middle, and followed to the interface along any field there.", "check_against_measurements": {"summary": "The barriers were compared with published measurements on 249 pairs, whatever face was measured and with a pair's two barriers related by its measured gap, and were 0.45 eV off for electrons and 0.53 for holes (root mean square), with the largest misses on wide gaps. Their differences between two substrates under one metal beat predicting none, though for electrons only narrowly without the gaps of over 5 eV, but those between two metals on one substrate didn't: they were 0.44 eV off against 0.38, though 70% of those measured at 0.2 eV or more had the right sign. The works were compared with those of 62 pairs, mostly from liquid drops on ceramics or glass and then raised by 28% (the median by which the solid metals' calculated surface energies exceed their liquids' measured surface tensions), and were 0.76 J/m² too high on average, most of all on nitrides, SiC and diamond, and their differences were worse than predicting none (1.04 against 0.54 J/m²). The dipole is unchecked. Where two metals' barriers were calculated to differ by 0.65 eV or more, the measured difference was typically a third of that, so a ranking of metals is the calculation's, and may not hold in real contacts. The 25 electron barriers that were calculated at 0.6 eV or less, with 1.5 eV or more for holes, were 0.5 eV too low on average. About a fifth of the library was added after this comparison: most of its magnets, ordered alloys and semimetals, every crystal of over 24 atoms, and those with Pr, Nd or a noble gas. Eleven electron barriers with those metals, seven of them Cr's, were then 0.77 eV off, or 0.43 without Cr on BN, which was 2.2 eV too low. Three more were stopped unfinished.", "properties": {"electron barrier": {"bar": "missed, with an error in a change of substrate of 0.63 eV, against a bar of 0.40 and 1.31 for predicting no change", "least_change_taken_as_resolved": "0.65 eV"}, "hole barrier": {"bar": "missed, with an error in a change of substrate of 0.80 eV, against a bar of 0.40 and 1.71 for predicting no change", "least_change_taken_as_resolved": "0.8 eV"}}, "failed": {"a barrier's change between two metals on one substrate": "an error of 0.44 eV, against a bar of 0.40 and 0.38 for predicting no change", "work of separation": "an error in a change of 1.04 J/m², against a bar of 0.45 and 0.54 for predicting no change"}}, "warnings": ["Nothing tests how far the two crystals would react in time, or whether this interface could be grown. Other faces, endings or oxygen contents can give very different values."], "caution": "Some of these results are doubtful; see the notes after them.", "substrate": {"formula": "Ge2ON2", "space_group": "Cmc2_1", "face": "(100)", "cells_in_the_ending": 1, "outer_planes_before_relaxing": "O, Ge₂N₂ at 1.8 Å, Ge₂N₂ at 2.9 Å (the cut goes through a plane of O₂, and leaves it partly filled, with O)", "on_the_relaxed_bare_face": "each element's outermost atom lies at a depth of 0.0 Å for O, 1.5 Å for Ge and 2.0 Å for N", "hse06_gap_eV": 4.46, "r2scan_rvv10_gap_without_spin_orbit_coupling_eV": 3.38, "spin_orbit_coupling_included": true, "bare_ionisation_energy_eV": 9.84, "bare_electron_affinity_eV": 5.39}, "film": {"formula": "CuAu", "space_group": "P4/mmm", "face": "(101)", "cells_in_the_ending": 1, "outer_planes_before_relaxing": "CuAu, CuAu at 2.2 Å", "on_the_relaxed_bare_face": "each element's outermost atom lies at a depth of 0.0 Å for Au and 0.2 Å for Cu", "note": "The lattice lengths are the unstrained crystal's, and the bare levels the strained film's.", "bare_work_function_eV": 5.14}, "fit": "7 cells of CuAu(101) on 3 of Ge₂ON₂(100), with [1-1-1] along [001], in 88.1 Å² and 204 atoms; the film is strained by +1.3% and −4.5% in the plane and +1.6% along its normal", "values": {"electron_barrier_eV": 2.27, "hole_barrier_eV": 2.19, "work_of_separation_J_per_m2": 2.02, "shortest_distance_across_A": 1.91, "interface_dipole_eV": -2.52}, "standard_errors": {}, "definitions": {"electron_barrier_eV": "The substrate's conduction edge less the Fermi level.", "hole_barrier_eV": "The Fermi level less the substrate's valence edge.", "work_of_separation_J_per_m2": "The energy to part the interface into two relaxed slabs, with the film still strained.", "shortest_distance_across_A": "The shortest distance between an atom of the substrate and one of the film.", "interface_dipole_eV": "How far joining raises the film's levels against the substrate's, from where a common vacuum level puts them."}, "search": ["the learned potential PET-MAD, with D3's dispersion, relaxed 32 placings, and has a work of separation of 1.94 J/m² for this one", "Ge₂ON₂ ends, before relaxing and in one cell of its face, in O, Ge₂N₂ at 1.8 Å, Ge₂N₂ at 2.9 Å (the cut goes through a plane of O₂, and leaves it partly filled, with O)", "CuAu ends, before relaxing and in one cell of its face, in CuAu, CuAu at 2.2 Å", "CuAu's (101) is (111) on the fcc-like axes that are often used for it"], "other_endings": [], "bonding": "shortest distance across 1.91 Å (Cu–O, the film's atom first); contacts within 1.17 times their covalent radii and 0.7 Å of both atoms' shortest: Cu–O 5.7 per nm² at 1.91–2.01 Å, Au–O 2.3 per nm² at 2.25–2.29 Å, Cu–Ge 2.3 per nm² at 2.39–2.91 Å, Au–Ge 2.3 per nm² at 2.51–2.56 Å", "structure": {"cell_A": [[5.109, 0.0, 0.0], [0.0, 17.24, 0.0], [0.0, 0.0, 44.8]], "symbols": "O Ge Ge N N N N Ge Ge O O Ge Ge N N N N Ge Ge O O Ge Ge N N N N Ge Ge O O Ge Ge N N N N Ge Ge O O Ge Ge N N N N Ge Ge O O Ge Ge N N N N Ge Ge O O Ge Ge N N N N Ge Ge O O Ge Ge N N N N Ge Ge O O Ge Ge N N N N Ge Ge O O Ge Ge N N N N Ge Ge O O Ge Ge N N N N Ge Ge O O Ge Ge N N N N Ge Ge O Cu Au Cu Au Cu Au Cu Au Cu Au Cu Au Cu Au Cu Au Cu Au Cu Au Cu Au Cu Au Cu Au Cu Au Cu Au Cu Au Cu Au Cu Au Cu Au Cu Au Cu Au Cu Au Cu Au Cu Au Cu Au Cu Au Cu Au Cu Au Cu Au Cu Au Cu Au Cu Au Cu Au Cu Au Cu Au Cu Au Cu Au Cu Au Cu Au Cu Au Cu Au Cu Au", "substrate_atoms": 120, "positions_from_the_learned_potential_A": [[0.44, 4.37, 6.8], [0.08, 4.79, 8.34], [2.54, 0.79, 8.95], [3.39, 5.01, 8.89], [0.79, 0.76, 8.89], [0.77, 3.69, 9.73], [3.38, 2.19, 9.6], [2.55, 3.78, 9.97], [0.06, 2.04, 9.98], [0.4, 1.45, 11.6], [3.01, 4.27, 11.6], [0.02, 1.98, 13.23], [2.57, 3.77, 13.23], [3.33, 2.13, 13.51], [0.78, 3.62, 13.51], [0.78, 0.75, 14.35], [3.33, 5.0, 14.35], [2.57, 0.89, 14.63], [0.02, 4.85, 14.63], [0.46, 4.33, 16.25], [3.02, 1.42, 16.25], [0.02, 4.85, 17.88], [2.57, 0.89, 17.88], [3.33, 5.0, 18.16], [0.78, 0.75, 18.16], [0.78, 3.62, 19.0], [3.33, 2.13, 19.0], [2.57, 3.77, 19.28], [0.02, 1.98, 19.28], [0.44, 1.5, 20.91], [2.95, 4.23, 20.95], [0.03, 1.95, 22.55], [2.58, 3.74, 22.6], [3.37, 2.1, 22.93], [0.8, 3.57, 22.97], [0.79, 0.6, 23.5], [3.37, 4.99, 23.69], [2.57, 0.73, 23.81], [0.06, 4.79, 24.2], [2.68, 0.85, 25.58], [0.44, 10.11, 6.8], [0.08, 10.54, 8.34], [2.54, 6.53, 8.95], [3.39, 10.75, 8.89], [0.79, 6.51, 8.89], [0.77, 9.43, 9.73], [3.38, 7.93, 9.6], [2.55, 9.53, 9.97], [0.06, 7.79, 9.98], [0.4, 7.2, 11.6], [3.01, 10.02, 11.6], [0.02, 7.73, 13.23], [2.57, 9.51, 13.23], [3.33, 7.87, 13.51], [0.78, 9.37, 13.51], [0.78, 6.49, 14.35], [3.33, 10.75, 14.35], [2.57, 6.64, 14.63], [0.02, 10.6, 14.63], [0.46, 10.07, 16.25], [3.02, 7.17, 16.25], [0.02, 10.6, 17.88], [2.57, 6.64, 17.88], [3.33, 10.75, 18.16], [0.78, 6.49, 18.16], [0.78, 9.37, 19.0], [3.33, 7.87, 19.0], [2.57, 9.51, 19.28], [0.02, 7.73, 19.28], [0.52, 7.16, 20.87], [2.95, 10.1, 20.89], [0.05, 7.65, 22.49], [2.59, 9.45, 22.48], [3.34, 7.78, 22.59], [0.81, 9.28, 22.84], [0.8, 6.42, 23.64], [3.38, 10.64, 23.63], [2.61, 6.65, 23.82], [0.05, 10.43, 24.1], [3.09, 7.47, 25.32], [0.44, 15.86, 6.8], [0.08, 16.29, 8.34], [2.54, 12.28, 8.95], [3.39, 16.5, 8.89], [0.79, 12.25, 8.89], [0.77, 15.18, 9.73], [3.38, 13.68, 9.6], [2.55, 15.28, 9.97], [0.06, 13.53, 9.98], [0.4, 12.94, 11.6], [3.01, 15.76, 11.6], [0.02, 13.47, 13.23], [2.57, 15.26, 13.23], [3.33, 13.62, 13.51], [0.78, 15.11, 13.51], [0.78, 12.24, 14.35], [3.33, 16.49, 14.35], [2.57, 12.39, 14.63], [0.02, 16.35, 14.63], [0.46, 15.82, 16.25], [3.02, 12.91, 16.25], [0.02, 16.35, 17.88], [2.57, 12.39, 17.88], [3.33, 16.49, 18.16], [0.78, 12.24, 18.16], [0.78, 15.11, 19.0], [3.33, 13.62, 19.0], [2.57, 15.26, 19.28], [0.02, 13.47, 19.28], [0.53, 12.95, 20.89], [2.91, 15.81, 20.91], [0.05, 13.35, 22.53], [2.58, 15.14, 22.5], [3.34, 13.48, 22.62], [0.82, 14.96, 22.96], [0.81, 12.1, 23.67], [3.39, 16.37, 23.57], [2.62, 12.3, 23.81], [0.04, 16.24, 24.07], [3.17, 12.99, 25.34], [3.18, 9.82, 37.88], [4.28, 12.29, 38.0], [5.07, 11.1, 35.74], [2.52, 11.1, 35.64], [3.37, 9.94, 33.45], [4.46, 12.41, 33.45], [0.34, 11.27, 31.18], [2.89, 11.31, 31.22], [3.91, 10.1, 29.0], [4.89, 12.68, 28.99], [0.66, 11.69, 26.73], [3.21, 11.35, 26.96], [1.72, 12.29, 37.88], [2.82, 14.75, 38.0], [3.62, 13.57, 35.74], [1.06, 13.57, 35.64], [1.91, 12.41, 33.45], [3.0, 14.87, 33.45], [3.93, 13.78, 31.21], [1.37, 13.76, 31.23], [2.34, 12.68, 29.05], [3.41, 15.14, 28.96], [4.26, 14.01, 26.64], [1.67, 14.05, 26.9], [0.26, 14.75, 37.88], [1.36, 17.21, 38.0], [2.16, 16.03, 35.74], [4.71, 16.03, 35.64], [0.45, 14.87, 33.45], [1.54, 0.09, 33.45], [2.48, 16.22, 31.23], [5.03, 16.24, 31.22], [0.84, 15.18, 28.99], [1.96, 0.34, 29.03], [2.85, 16.47, 26.76], [0.27, 16.41, 26.58], [2.45, 2.43, 37.88], [3.55, 4.9, 38.0], [4.34, 3.71, 35.74], [1.79, 3.71, 35.64], [2.64, 2.55, 33.45], [3.73, 5.02, 33.45], [4.69, 3.92, 31.22], [2.13, 3.91, 31.22], [3.08, 2.84, 28.98], [4.26, 5.29, 29.01], [0.12, 4.27, 26.56], [2.66, 4.22, 26.71], [3.91, 17.21, 37.88], [5.01, 2.44, 38.0], [0.7, 1.25, 35.74], [3.25, 1.25, 35.64], [4.1, 0.09, 33.45], [0.08, 2.55, 33.45], [1.04, 1.46, 31.24], [3.6, 1.45, 31.2], [4.53, 0.32, 28.92], [0.53, 2.83, 28.99], [1.63, 1.84, 26.88], [4.28, 1.87, 26.79], [0.99, 4.9, 37.88], [2.09, 7.36, 38.0], [2.89, 6.18, 35.74], [0.33, 6.18, 35.64], [1.18, 5.02, 33.45], [2.27, 7.48, 33.45], [3.26, 6.35, 31.25], [0.71, 6.4, 31.19], [1.7, 5.23, 28.98], [2.68, 7.71, 29.08], [3.75, 6.6, 26.89], [1.12, 6.63, 26.85], [4.64, 7.36, 37.88], [0.63, 9.83, 38.0], [1.43, 8.64, 35.74], [3.98, 8.64, 35.64], [4.83, 7.48, 33.45], [0.81, 9.94, 33.45], [1.76, 8.89, 31.23], [4.32, 8.82, 31.23], [0.11, 7.85, 28.88], [1.34, 10.2, 28.9], [2.55, 8.91, 26.64], [0.04, 9.28, 26.4]], "relaxed_positions_A": [[0.44, 4.37, 6.8], [0.08, 4.79, 8.34], [2.54, 0.79, 8.95], [3.39, 5.01, 8.89], [0.79, 0.76, 8.89], [0.77, 3.69, 9.73], [3.38, 2.19, 9.6], [2.55, 3.78, 9.97], [0.06, 2.04, 9.98], [0.4, 1.45, 11.6], [3.01, 4.27, 11.6], [0.02, 1.98, 13.23], [2.57, 3.77, 13.23], [3.33, 2.13, 13.51], [0.78, 3.62, 13.51], [0.78, 0.75, 14.35], [3.33, 5.0, 14.35], [2.57, 0.89, 14.63], [0.02, 4.85, 14.63], [0.46, 4.33, 16.25], [3.02, 1.42, 16.25], [0.02, 4.85, 17.88], [2.57, 0.89, 17.88], [3.33, 5.0, 18.16], [0.78, 0.75, 18.16], [0.78, 3.62, 19.0], [3.33, 2.13, 19.0], [2.57, 3.77, 19.28], [0.02, 1.98, 19.28], [0.45, 1.49, 20.91], [2.98, 4.23, 20.94], [0.02, 1.94, 22.55], [2.56, 3.74, 22.59], [3.36, 2.11, 22.93], [0.78, 3.57, 22.94], [0.78, 0.6, 23.51], [3.34, 4.98, 23.7], [2.55, 0.74, 23.82], [0.04, 4.77, 24.2], [2.67, 0.88, 25.59], [0.44, 10.11, 6.8], [0.08, 10.54, 8.34], [2.54, 6.53, 8.95], [3.39, 10.75, 8.89], [0.79, 6.51, 8.89], [0.77, 9.43, 9.73], [3.38, 7.93, 9.6], [2.55, 9.53, 9.97], [0.06, 7.79, 9.98], [0.4, 7.2, 11.6], [3.01, 10.02, 11.6], [0.02, 7.73, 13.23], [2.57, 9.51, 13.23], [3.33, 7.87, 13.51], [0.78, 9.37, 13.51], [0.78, 6.49, 14.35], [3.33, 10.75, 14.35], [2.57, 6.64, 14.63], [0.02, 10.6, 14.63], [0.46, 10.07, 16.25], [3.02, 7.17, 16.25], [0.02, 10.6, 17.88], [2.57, 6.64, 17.88], [3.33, 10.75, 18.16], [0.78, 6.49, 18.16], [0.78, 9.37, 19.0], [3.33, 7.87, 19.0], [2.57, 9.51, 19.28], [0.02, 7.73, 19.28], [0.53, 7.18, 20.87], [2.97, 10.09, 20.89], [0.04, 7.65, 22.49], [2.59, 9.46, 22.49], [3.33, 7.79, 22.6], [0.8, 9.28, 22.85], [0.78, 6.42, 23.63], [3.37, 10.64, 23.64], [2.59, 6.64, 23.81], [0.05, 10.42, 24.12], [3.03, 7.47, 25.32], [0.44, 15.86, 6.8], [0.08, 16.29, 8.34], [2.54, 12.28, 8.95], [3.39, 16.5, 8.89], [0.79, 12.25, 8.89], [0.77, 15.18, 9.73], [3.38, 13.68, 9.6], [2.55, 15.28, 9.97], [0.06, 13.53, 9.98], [0.4, 12.94, 11.6], [3.01, 15.76, 11.6], [0.02, 13.47, 13.23], [2.57, 15.26, 13.23], [3.33, 13.62, 13.51], [0.78, 15.11, 13.51], [0.78, 12.24, 14.35], [3.33, 16.49, 14.35], [2.57, 12.39, 14.63], [0.02, 16.35, 14.63], [0.46, 15.82, 16.25], [3.02, 12.91, 16.25], [0.02, 16.35, 17.88], [2.57, 12.39, 17.88], [3.33, 16.49, 18.16], [0.78, 12.24, 18.16], [0.78, 15.11, 19.0], [3.33, 13.62, 19.0], [2.57, 15.26, 19.28], [0.02, 13.47, 19.28], [0.54, 12.95, 20.89], [2.93, 15.81, 20.9], [0.04, 13.36, 22.53], [2.58, 15.15, 22.5], [3.34, 13.49, 22.62], [0.81, 14.97, 22.96], [0.8, 12.11, 23.68], [3.37, 16.37, 23.59], [2.61, 12.3, 23.81], [0.04, 16.24, 24.1], [3.16, 12.98, 25.35], [3.08, 9.77, 37.87], [4.18, 12.24, 37.99], [4.97, 11.05, 35.73], [2.42, 11.05, 35.64], [3.27, 9.89, 33.45], [4.36, 12.35, 33.45], [0.31, 11.25, 31.14], [2.87, 11.3, 31.22], [3.93, 10.11, 29.02], [4.93, 12.7, 28.95], [0.62, 11.74, 26.65], [3.18, 11.37, 26.98], [1.62, 12.24, 37.87], [2.72, 14.7, 37.99], [3.51, 13.52, 35.73], [0.96, 13.51, 35.64], [1.81, 12.35, 33.45], [2.9, 14.82, 33.45], [3.89, 13.78, 31.18], [1.33, 13.74, 31.24], [2.38, 12.72, 29.08], [3.46, 15.16, 28.92], [4.3, 14.01, 26.58], [1.7, 14.06, 26.93], [0.16, 14.7, 37.87], [1.26, 17.16, 37.99], [2.05, 15.98, 35.73], [4.61, 15.98, 35.64], [0.35, 14.82, 33.45], [1.44, 0.04, 33.45], [2.47, 16.2, 31.22], [5.02, 16.23, 31.2], [0.89, 15.21, 29.03], [1.99, 0.36, 29.01], [2.84, 16.47, 26.72], [0.27, 16.42, 26.59], [2.35, 2.38, 37.87], [3.45, 4.85, 37.99], [4.24, 3.66, 35.73], [1.69, 3.66, 35.64], [2.54, 2.5, 33.45], [3.63, 4.97, 33.45], [4.67, 3.93, 31.22], [2.11, 3.88, 31.23], [3.1, 2.85, 28.96], [4.33, 5.33, 28.98], [0.2, 4.26, 26.53], [2.75, 4.26, 26.73], [3.81, 17.16, 37.87], [4.91, 2.39, 37.99], [0.59, 1.2, 35.73], [3.15, 1.2, 35.64], [4.0, 0.04, 33.45], [-0.02, 2.5, 33.45], [1.04, 1.44, 31.24], [3.59, 1.45, 31.17], [4.56, 0.33, 28.9], [0.54, 2.83, 29.0], [1.67, 1.9, 26.87], [4.32, 1.88, 26.75], [0.89, 4.85, 37.87], [1.99, 7.31, 37.99], [2.78, 6.13, 35.73], [0.23, 6.13, 35.64], [1.08, 4.97, 33.45], [2.17, 7.43, 33.45], [3.27, 6.32, 31.24], [0.72, 6.41, 31.17], [1.77, 5.2, 29.01], [2.67, 7.72, 29.09], [3.81, 6.66, 26.87], [1.17, 6.62, 26.9], [4.54, 7.31, 37.87], [0.53, 9.77, 37.99], [1.32, 8.59, 35.73], [3.88, 8.59, 35.64], [4.73, 7.43, 33.45], [0.71, 9.89, 33.45], [1.72, 8.9, 31.22], [4.29, 8.79, 31.24], [0.1, 7.91, 28.84], [1.37, 10.24, 28.87], [2.57, 8.91, 26.64], [0.05, 9.29, 26.41]], "largest_force_eV_per_A": 0.027}, "notes_on_the_results": {"known_limit": "Against measurements of liquid metals on crystals with a gap, this method's works of separation did worse than predicting no change. They are those of ideal, clean faces, and can be many times the measured ones, above all on diamond, SiC and nitrides. ", "warnings": ["The slab of Ge₂ON₂ carries a field, by which its levels are put 0.29 eV higher at the interface than in its middle. The values are less sure for that.", "Alone, the slab of Ge₂ON₂ has states deep in its gap, as a face that isn't fully reconstructed does. Its bare levels, the dipole and the work may therefore be far from a real surface's, and so may the line-up where the crystals hardly bond.", "Alone, the slab of Ge₂ON₂ has rearranged, moving an atom of O by 1.6 Å. Its bare levels are that slab's, and the work is measured against it.", "The calculated cell of CuAu differs in shape from its measured one by over 5%, so the fit and the strains may not be the real crystal's."]}, "run_times": ["structure search with the learned potential PET-MAD and D3 (204 atoms): 654 s on 16 vCPUs (AMD EPYC).", "r²SCAN+rVV10 potentials and edges of a bulk crystal in our DFT code (10 atoms): 5 s on 16 vCPUs (AMD EPYC).", "HSE06 band edges of a bulk crystal in our DFT code (10 atoms): 33 s on 16 vCPUs (AMD EPYC).", "r²SCAN+rVV10 relaxation of a slab in our DFT code, 3 runs (84 to 204 atoms): 227 to 2,790 s each on 16 vCPUs (AMD EPYC).", "r²SCAN+rVV10 single point of a slab in our DFT code (204 atoms): 592 s on 60 vCPUs (Intel Xeon).", "r²SCAN+rVV10 single point of a slab in our DFT code, 2 runs (84 to 120 atoms): 98 to 153 s each on 16 vCPUs (AMD EPYC)."]}